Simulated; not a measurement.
{"formula": "In8As7P", "space_group": "F-43m", "property": "point defect", "of": {"defect": "As on In's site", "site": ["In", "16e", 0.1251, 0.1251, 0.1251]}, "method": {"name": "r²SCAN+rVV10 supercell at one k-point, searched from several starting structures in PBEsol, corrected for its size, and set against HSE06's band edges", "program": "VASP 6.6.1, with our DFT code for the band edges and the permittivity, and pydefect 0.10.1 for the correction", "known_error": "This sort of defect wasn't checked systematically, but donors' levels deeper than 0.1 eV were 0.4 eV from measured ones on average, and anion vacancies' 0.6 eV; formation energies were 0.5 eV off for Schottky and Frenkel pairs, nearly all in halides, and a like calculation of neutral oxygen vacancies was 0.8 eV off."}, "notes": ["Only the nearest neighbours are listed, so longer bonds may be left out."], "caution": "Some of these results are doubtful; see the notes after them.", "values": {"host_band_gap_eV": 0.53, "stable_charges": [1, 0], "further_charges_may_be_stable": true, "transition_levels": [{"charges": "+1/0", "above_valence_band_eV": 0.53, "below_conduction_band_eV": 0.0}], "formation_energy_with_fermi_level_at_valence_band_top_eV": {"+1": 0.76, "0": 1.29}, "formation_energy_with_fermi_level_in_mid_gap_eV": 1.02, "growth_for_these_energies": {"favours_the_defect": "most", "chemical_potentials_from_elements_at_0_K_eV": {"As": -0.01, "In": -0.7}, "in_equilibrium_with": ["elemental P", "solid InAs from the Materials Project"]}, "opposite_growth": {"chemical_potentials_from_elements_at_0_K_eV": {"As": -0.72, "In": 0.0}, "in_equilibrium_with": ["elemental In", "solid InP from the Materials Project"], "adds_to_formation_energy_eV": 1.41}, "unpaired_electrons": {"+1": 1, "0": 0}}, "structure": {"cell": {"a": 12.114}, "sites": [["In", "16e", 0.1251, 0.1251, 0.1251], ["In", "16e", 0.6228, 0.6228, 0.6228], ["As", "4a", 0, 0, 0], ["As", "24g", 0.5004, 0.25, 0.25], ["P", "4b", 0.5, 0.5, 0.5]], "relaxed_in": "r²SCAN+rVV10", "starting_structure": "an ordered model of a disordered alloy, made by putting other elements into a structure from the Materials Project or the Crystallography Open Database and relaxing it with the learned potential PET-OMat"}, "ground_state": {"method": "r²SCAN+rVV10", "program": "our DFT code", "energy_above_hull_meV_per_atom": 2, "magnetic_order": "none"}, "notes_on_the_results": {"notes": ["Charges from +2 to 0 were calculated, in a supercell of 64 atoms whose images lie 12.1 Å apart. There, at one mean-value k-point, away from Γ, VASP relaxed ten defect structures with PBEsol, and then, with r²SCAN+rVV10, the best at each charge that the defect held. A relaxation stops, often at its first step in the second functional, once it is predicted to gain under 4 meV more in the first or 8 meV in the second, and that gain is counted. One that runs out of steps may have up to 50 meV left. The size correction (after Kumagai and Oba) uses a static permittivity of 14.5, from our DFT code's perturbation theory with r²SCAN. That functional gives this crystal a direct gap of only 0.26 eV, so the permittivity is a rough one, from a coarse k-mesh that avoids the points of high symmetry. Of two sites it is on the one that is lowest at a charge of +2, by 0.23 eV in PBEsol. Its other charges were started only there, and on another site its levels may differ.", "Aligned by the mean electrostatic potential, HSE06's valence-band top lies 0.15 eV below r²SCAN+rVV10's, and its conduction-band bottom 0.15 eV above r²SCAN+rVV10's, whose gap is 0.23 eV with the supercell's settings. Unless it is said below, a deep level stays put while those edges move, so its depth changes by that edge's shift.", "At a charge of +1, with one unpaired electron and 66% of the atoms' spin on five As, it has 4 As at 2.52 to 2.54 Å, where In had 4 As at 2.62 Å. At a charge of 0, it has 4 As at 2.55 to 2.60 Å, where In had 4 As at 2.62 Å.", "These energies put the crystal 2 meV per atom above its competing phases of other formulas, which is within the functional's error, so it is taken as level with them, which narrows the chemical potentials' range or fixes them.", "No run was made at a negative charge, since the search stops where PBEsol shows no level of the defect's own for more electrons, so such a state isn't ruled out. Not every starting structure settled in the search for a distortion that traps an electron at a charge of +2, so a lower state at a charge of +1 may have been missed.", "These numbers aren't settled, and are only for information. With the Fermi level at the valence-band top, the formation energy came out at 0.82 eV at a charge of +2.", "The remaining notes are on the crystal's structure and ground state.", "In r²SCAN+rVV10, a gap as narrow as this crystal's is often half the real one, or less."]}, "run_times": {"this_property": ["Our DFT code, r²SCAN single point, 2 runs (16 atoms): 9 s (3×3×3 k-mesh) and 18 s (5×5×5 k-mesh) on 4 vCPUs (AMD EPYC).", "Our DFT code, r²SCAN single point with band energies (16 atoms, 4×4×4 k-mesh, bands at 32 k-points): 14 s on 16 vCPUs (AMD EPYC).", "Our DFT code, r²SCAN single point with band energies, 3 runs (16 atoms, 4×4×4 k-mesh): from 13 s (bands at 2 k-points) to 17 s (bands at 4 k-points) on 4 vCPUs (AMD EPYC), summing to 45 s.", "Our DFT code, HSE06 single point (16 atoms, 4×4×4 k-mesh): 1.7 min on 16 vCPUs (AMD EPYC).", "Our DFT code, HSE06 single point with band energies (16 atoms, 4×4×4 k-mesh, bands at 2 k-points): 2.8 min on 16 vCPUs (AMD EPYC).", "Our DFT code, r²SCAN DFPT permittivity and Born charges with their ground state (16 atoms, 3×3×3 k-mesh): 91 s on 16 vCPUs (AMD EPYC).", "Our DFT code, r²SCAN DFPT Γ-point phonons with their ground state (16 atoms, 3×3×3 k-mesh): 12 min on 16 vCPUs (AMD EPYC).", "pydefect, finite-size charge corrections, 7 runs: 2 s each on 4 vCPUs (Intel Xeon), summing to 14 s.", "Its runs, timed or not, include those on the perfect crystal, and any on an element, but not those behind its hull of competing phases."]}}